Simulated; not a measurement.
{"step": "(CH3)2NNH2* → N(CH3)2* + NH2*", "covered_by": "(MeCp)*, 3 in the cell, or 1.9 a nm²", "abbreviations": {"MeCp": "methylcyclopentadienyl, C6H7"}, "face": "Rh(111)", "about": "Part of a network of reactions for the thermal atomic layer deposition of Rh on itself. The slab was cut from the crystal at rev-vdW-DF2's lattice (a = 3.811 Å), and is 6.6 Å thick, with its lowest 50% of atoms held. In rev-vdW-DF2's tests of this slab with Cl, CO and an adatom, a finer k-mesh than the energies' moved an energy of adsorption by up to 0.01 eV (0.6%), a wider cell (where the site was the same) by 0.04 eV (2.1%), and more held layers by 0.06 eV (3.0%), where the percentages are of those energies' mean size. The clean slab has no moment in rev-vdW-DF2, but r²SCAN+rVV10 has a magnetic state that is 3 meV an atom lower, which isn't used.", "method": "Plane-wave PAW DFT in our DFT code. rev-vdW-DF2 made the structures and vibrations, from starts that learned potentials proposed, and r²SCAN+rVV10, optB88-vdW and RPBE are single points on those structures. optB88-vdW is close kin to rev-vdW-DF2, so their agreement shows little. RPBE has no dispersion, so it binds large fragments too weakly, to the slab and to each other. A star marks what is adsorbed. Energies are electronic, with no zero-point energy unless they say so. PET-MAD ran with D3 dispersion. The slab is Rh100, with its lowest 50 atoms held, in a cell of 1.57 nm² by 25 Å, with a dipole correction. Its k-mesh is 2×2 shifted for structures and 3×3 for energies, which are extrapolated from a Gaussian smearing of 0.2 eV. Each energy had a search for lower electronic states. rev-vdW-DF2's also tested for a magnet, and the other methods have spin only where it found one. In a bond or a structure the slab's atoms are marked (s) and the layer's (l), and z is from the slab's highest atom under the layer alone. Atoms count as bonded within 1.22 times the sum of their covalent radii plus 0.1 Å, and hollows of different stacking aren't told apart. Wavenumbers are with the slab held still, so by the reduced mass the stretch of a bond to one of its atoms is too low, by up to about half where that atom is much the lighter. The layer is held still too, so the stretch of a heavy atom's bond to one of its light atoms can be several times too low. The layer's copies are spectators, and whatever the equation names is added to them. Every structure has that same count, which stay whole on the slab but are arranged anew, and its energy is taken against the layer alone, as its own search arranged it, which needn't be the lowest way. What is added can squeeze the spectators into the rest of a small cell, which can cost more than on a wide face at this coverage. Only a metal atom that is added, bare or in a complex, may bond to spectators, and not if one of its ligands is their like. Any other bond to one counts as another species, and so as another step. Whether such a layer would form, or last at a process's temperature, isn't tested here. Each reactant and product is at its lowest found, in a cell of its own with the whole layer.", "the_layer_alone_in_rev-vdW-DF2": {"copies_by_their_bonds": {"C to 1 Rh (×5)": 3}}, "search": "The learned potential PET-MAD began 18 scans and 40 guesses with the bonds half made, tried tops in 64 further arrangements of the spectators, and refined the lowest. DFT tried 3 of its lowest paths, and a lower one may exist. Moves between sites, of the spectators too, are taken to be faster than the step.", "known_errors": ["Against 15 barriers of small molecules on Ru, Rh, Ir and NiAl, derived from measurements (three are those of functionals that match molecular beams, one of them RPBE), the mean absolute error was 0.41 eV (46% of the mean size) in rev-vdW-DF2, 0.50 (55%) in r²SCAN+rVV10, 0.35 (39%) in optB88-vdW and 0.16 (18%) in RPBE. On average rev-vdW-DF2 put the 7 from the gas 0.56 eV (77%) too low, the 5 splittings on the surface 0.29 eV (31%) too low and the 3 recombinations 0.28 eV (22%) too high. In rev-vdW-DF2, 29 differences between them of over 0.2 eV (0.87 on average) were 58% off, and 86% had the right sign. So rev-vdW-DF2 missed our pass mark (0.2 eV and 25%, with differences under 50% off and 85% right in sign). RPBE met it. Trends between faces are barely tested. No measured case had a halogen, a precursor or a large ligand, or was on Mo or a silicide.", "That check is of clean faces. Among spectators only two values were checked, water's binding among O on Ru and CO's barrier to burning among O on Rh (with 0.44 of a layer, against the measured 0.5), and the mean absolute error was 0.18 eV (20% of the mean size) in rev-vdW-DF2, 0.33 (37%) in r²SCAN+rVV10, 0.18 (21%) in optB88-vdW and 0.27 (30%) in RPBE. These are too few for a pass.", "A lower arrangement may exist. A fragment that is no step's reactant has seldom had such a start.", "Of 161 random states and tops on covered faces, a search twice as long from another seed found one lower by over 0.1 eV for 29 (18%), by 1.12 eV at most, and only a higher one for 25. It found one for 1 of the 2 that had none.", "In 14 random cases with no spin in the narrower cells, VASP's r²SCAN+rVV10 gave the saddles' heights over their two ends within 0.008 eV of this program's on average (1.0% of their mean size), and 0.04 eV at worst."], "outcome": "The top is a saddle that was converged on DFT's forces, with a negative curvature along its mode. DFT relaxations from its two sides gave the structures before and after it. Those could stop at 0.05 eV/Å, so either may be a shelf and no true minimum.", "top_above_the_reactants_eV": {"covered": {"rev-vdW-DF2": 0.34, "r²SCAN+rVV10": 0.4, "optB88-vdW": 0.35, "RPBE": 0.52, "range": "0.18 eV, 45% of their mean size (0.06 eV without RPBE)"}, "clean": {"rev-vdW-DF2": 0.38, "r²SCAN+rVV10": 0.48, "optB88-vdW": 0.33, "RPBE": 0.33}}, "top_above_the_free_molecule_eV": {"covered": {"rev-vdW-DF2": -0.9, "r²SCAN+rVV10": -1.06, "optB88-vdW": -1.02, "RPBE": 0.7, "range": "1.76 eV, 191% of their mean size (0.16 eV without RPBE)", "signs": "differ, but only by RPBE's"}, "clean": {"rev-vdW-DF2": -1.32, "r²SCAN+rVV10": -1.5, "optB88-vdW": -1.4, "RPBE": -0.03}}, "rise_of_the_top_from_the_clean_face_eV": {"rev-vdW-DF2": 0.42, "r²SCAN+rVV10": 0.44, "optB88-vdW": 0.38, "RPBE": 0.73, "range": "0.35 eV, 71% of their mean size (0.06 eV without RPBE)", "signs": "agree"}, "rates": {"about": "By transition-state theory, at kT/h over the highest in free energy of the top and the two sides, with no tunnelling, diffusion or count of equivalent paths. Where two fragments meet, a constant is per site, and is to be multiplied by both coverages. The adsorbate's atoms vibrate harmonically on a rigid slab, with imaginary modes and those under 50 cm⁻¹ raised to that, which understates the entropy of what is loosely bound. They leave out the layer's own vibrations and the entropy of its arrangements. The products apart have no energy here, so no rise to them is counted.", "°C": [200, 300, 400], "forward": {"rev-vdW-DF2_zero_point_change_to_the_top_eV": -0.09, "rev-vdW-DF2_prefactor_over_the_top_at_300_°C_per_s": "1.9e+12", "log10_rate_constant_per_s": {"rev-vdW-DF2": [9.5, 10.0, 10.4], "r²SCAN+rVV10": [8.9, 9.5, 10.0], "optB88-vdW": [9.4, 10.0, 10.4], "RPBE": [7.6, 8.5, 9.1], "range": [1.9, 1.5, 1.3], "range_without_RPBE": [0.6, 0.5, 0.4]}}, "from_the_gas": {"about": "Of an ideal gas that is trapped at every collision, and then either leaves or takes this step, on 15 sites a nm². It assumes a free way to where the path begins, which may be a ready hole in the layer, so the real chance may be orders of magnitude lower.", "collisions_per_site_and_s_at_10_Pa": [10000.0, 9500.0, 8700.0], "log10_chance_per_collision_if_the_way_in_is_free": {"rev-vdW-DF2": [0.0, 0.0, 0.0], "r²SCAN+rVV10": [0.0, 0.0, 0.0], "optB88-vdW": [0.0, 0.0, 0.0], "RPBE": [-12.4, -11.1, -10.1], "range": [12.4, 11.1, 10.1], "range_without_RPBE": [0.0, 0.0, 0.0]}}}, "in_rev-vdW-DF2": {"apart": {"(CH3)2NNH2*": "N to 1 Rh", "NH2*": "N to 2 Rh"}, "along_the_path": {"before": {"eV_against_the_top_on_the_structures_mesh": -0.29, "parting_N5–N10_Å": 1.49, "bonded": "N to 1 Rh (×2)"}, "top": {"eV_against_the_top_on_the_structures_mesh": 0.0, "parting_N5–N10_Å": 1.95, "bonded": "N to 1 Rh (×2)"}, "after": {"eV_against_the_top_on_the_structures_mesh": -0.61, "parting_N5–N10_Å": 3.77, "bonded": "N to 2 Rh; N to 1 Rh"}}, "at_the_top": {"bonds_to_the_slab_Å": {"N5–Rh(s)": [2.04], "N10–Rh(s)": [1.98]}, "own_bonds_Å": {"C1–N5": 1.46, "N5–C6": 1.46}, "bader_charge_e": -0.07, "bader_charges_e": {"C1": 0.3, "N5": -0.73, "C6": 0.3, "N10": -0.77}, "work_function_eV": {"the_layer_alone": 3.85, "with_it": 3.44}, "wavenumbers_cm-1": "245i 88 123 154 216 218 264 284 305 355 470 498 566 770 820 877 991 1046 1092 1144 1178 1357 1374 1388 1403 1406 1417 1436 2843 2862 2912 2943 2951 2956 3304 3417", "to_the_nearest_spectators_Å": ["H11–H(l) 2.04", "H8–H(l) 2.32", "H3–H(l) 2.68"], "structure_Å": "C1 0.00 0.00 2.76; H2 0.64 0.73 2.24; H3 0.58 -0.93 2.85; H4 -0.26 0.36 3.78; N5 -1.19 -0.26 1.97; C6 -2.15 -1.08 2.70; H7 -3.13 -1.08 2.17; H8 -1.80 -2.13 2.72; H9 -2.27 -0.72 3.74; N10 -2.10 1.47 1.88; H11 -1.44 2.04 2.42; H12 -2.94 1.26 2.43; Rh(s) -0.98 -0.52 -0.05; Rh(s) -2.31 1.81 -0.06; H(l) -1.29 4.07 2.49; H(l) -0.56 -4.07 2.49; H(l) 3.09 -1.86 2.67"}}, "notes": ["Some of the clean face's values are from a cell of another width.", "In RPBE the reactant lies above the free molecule at this structure, so barriers and rates from that state mean little there."], "doubts": ["The barrier to getting through the layer from the gas has no estimate here, and may be what limits this step."], "run_times": ["a search for a fragment's layers with the learned potential PET-MAD (191 atoms): 3,828 s on 16 vCPUs (AMD EPYC).", "anneals by molecular dynamics, and relaxations with a learned potential, and not DFT (139 atoms): 109 s on one shared H100.", "relaxations with a learned potential, and not DFT (139 atoms): 2 s on one shared H100.", "rev-vdW-DF2 relaxation of a slab in our DFT code, 4 runs (139 atoms): 261 to 433 s each on 16 vCPUs (AMD EPYC).", "a run of our DFT code that needed more memory (139 atoms): 1,418 s on 16 vCPUs (AMD EPYC).", "rev-vdW-DF2 single point on a slab in our DFT code, with a search for lower electronic states (139 atoms): 635 s on 32 vCPUs (AMD EPYC).", "a search for a fragment's poses with the learned potential PET-MAD (112 atoms): 608 s on 16 vCPUs (AMD EPYC).", "a search for a step's saddles with the learned potential PET-MAD, 2 runs (112 to 151 atoms): 1,570 to 1,779 s each on 16 vCPUs (Intel Xeon).", "a search for a fragment's poses among spectators with the learned potential PET-MAD (151 atoms): 631 s on 16 vCPUs (AMD EPYC).", "rev-vdW-DF2 search for a saddle and its ends in our DFT code, with the learned potential PET-MAD choosing the steps (151 atoms): 4,511 s on 16 vCPUs (Intel Xeon).", "rev-vdW-DF2 single point on a slab in our DFT code, with a search for lower electronic states, 3 runs (139 to 151 atoms): 92 to 1,276 s each on 16 vCPUs (AMD EPYC, Intel Xeon).", "r²SCAN+rVV10 single point on a slab in our DFT code, with a search for lower electronic states, 2 runs (139 to 151 atoms): 976 to 1,041 s each on 16 vCPUs (Intel Xeon).", "optB88-vdW single point on a slab in our DFT code, with a search for lower electronic states, 2 runs (139 to 151 atoms): 120 to 456 s each on 16 vCPUs (AMD EPYC, Intel Xeon).", "RPBE single point on a slab in our DFT code, with a search for lower electronic states, 2 runs (139 to 151 atoms): 117 to 143 s each on 16 vCPUs (AMD EPYC, Intel Xeon).", "rev-vdW-DF2 force constants of an adsorbate by finite differences in our DFT code, 2 runs (151 atoms): 1,624 to 5,122 s each on 16 vCPUs (AMD EPYC, Intel Xeon)."]}